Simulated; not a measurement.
{"material": "amorphous Hf₆₃La₃₂Ta₅ oxide", "family": "amorphous high-κ oxides", "design": {"base": "Hf", "second": "Ta", "second_percent": 5, "third": "La", "third_percent": 32, "fourth": null, "fourth_percent": 0, "nitrogen": 0}, "nominal_atomic_percent": {"Hf": 21.99, "La": 11.17, "O": 65.1, "Ta": 1.75}, "method": "One cell of this glass, which learned potentials quenched from the melt and DFT then relaxed. One cell's values scatter about the glass's. Springs kept the hot anions from pairing. So fast a quench leaves more disorder than a real glass has, and the composition may really crystallise or unmix. VASP then calculated the cells in r²SCAN+rVV10 at one k-point, without spin. A cell counts as relaxed if no force is over 0.15 eV/Å. A learned potential proposes how the ions follow a strain or a field, and directions in which it slides are pinned. That can leave one cell's modulus a fifth too high. The moduli are Voigt's averages, an upper bound. Neighbours are counted within 1.32 times the cation's usual distance to its three nearest anions, and their means are over the cations. The mean bond length averages each kind of bond's median. The formation energy is from the elements' crystals and molecules, whose runs had their own cutoff and k-meshes, with no correction. The electrons' responses are plain r²SCAN's. The spectrum is of independent electrons on a finer mesh, with the empty bands raised by HSE06's shift. Tauc's line is fitted where α is 30,000 to 200,000 per cm, and no gap is given where it ends well below the cells' lowest transitions. The index is at 633 nm, from ε∞ in a finite field, with that spectrum's dispersion.", "check_against_measurements": {"summary": "Against measurements on dense films and bulk glasses of oxides and oxynitrides, this method's mean error, and its root-mean-square error in a change, were: density 1% low and 5% (45 cases); Young's modulus 18% low and 21% (29 cases); index 1% high and 3% (34 cases); dielectric constant κ 3% low and 37% (76 cases); Tauc gap 13% low and 23% (31 cases, and 1 with no value). Over amorphous materials of all sorts, they were 1% high and 2% for 50 bond lengths, and 1% high and 13% for 53 coordination numbers. No formation energy or thermal conductivity was compared.", "properties": {"density": {"bar": "met", "least_change_taken_as_resolved": "12%"}, "Young's modulus": {"bar": "missed, with an error in a change of 21% (23% among films), against a bar of 11% and 64% for predicting no change", "least_change_taken_as_resolved": "26%"}, "refractive index": {"bar": "missed, with an error in a change of 4.1% among films, against a bar of 3.5% and 19% for predicting no change", "least_change_taken_as_resolved": "7%"}, "dielectric constant κ": {"bar": "missed, with an error in a change of 37% (45% among films), against a bar of 15% and 90% for predicting no change", "least_change_taken_as_resolved": "57%"}, "Tauc gap": {"bar": "missed, with an error in a change of 23%, against a bar of 9% and 39% for predicting no change", "least_change_taken_as_resolved": "26%"}, "mean bond length": {"bar": "missed, with an error in a change of 2.7% among films, against a bar of 2% and 22% for predicting no change", "least_change_taken_as_resolved": "4%"}, "mean coordination number": {"bar": "missed, with an error in a change of 13% (15% among films), against a bar of 10% and 69% for predicting no change", "least_change_taken_as_resolved": "17%"}}}, "known_limit": "In the comparison with measurements, five of nine films with much La or Zr had a calculated κ of 1.6 to 1.8 times the measured one, though two of LaLuO₃ had a third too little. So a rise in κ that comes from adding either may not be real.", "atoms_in_the_cell": {"Hf": 22, "La": 12, "O": 67, "Ta": 2}, "density_g_per_cm3": 7.961, "youngs_modulus_gpa": 95.64, "mean_coordination": 6.472, "mean_bond_length_angstrom": 2.254, "formation_energy_ev_per_atom": -3.691, "static_dielectric_constant": 20.827, "refractive_index": 2.048, "tauc_gap_ev": 5.313, "bulk_modulus_gpa": 87.232, "shear_modulus_gpa": 36.302, "electronic_dielectric_constant": 4.072, "hse06_gap_between_levels_at_gamma_ev": 5.167, "failures": [], "structure_from_the_learned_potential": {"cubic_cell_side_angstrom": 11.39, "positions_angstrom": {"Hf": [[5.774, 2.914, 8.481], [7.685, 4.06, 11.226], [5.995, 6.324, 8.861], [2.616, 8.529, 2.554], [8.347, 1.023, 6.677], [7.567, 1.922, 3.156], [3.918, 10.393, 7.5], [10.468, 7.201, 6.333], [4.022, 4.458, 6.654], [10.948, 2.221, 5.174], [10.349, 3.259, 2.113], [7.865, 8.182, 3.575], [2.797, 5.53, 9.448], [7.255, 8.627, 7.092], [7.729, 7.874, 11.166], [11.143, 7.65, 9.825], [2.805, 1.641, 5.901], [8.806, 10.619, 9.399], [5.136, 7.362, 5.068], [4.716, 3.035, 2.342], [10.971, 7.09, 1.645], [10.117, 1.82, 10.424]], "La": [[1.947, 1.084, 2.555], [2.627, 1.643, 9.785], [11.118, 4.04, 8.153], [6.023, 0.32, 11.091], [7.787, 4.772, 5.342], [5.207, 10.987, 3.991], [3.314, 8.73, 10.256], [5.246, 6.329, 1.493], [1.432, 5.186, 4.587], [0.17, 10.837, 7.478], [1.854, 4.586, 0.997], [10.528, 10.111, 3.934]], "O": [[6.628, 6.427, 3.973], [10.247, 9.282, 8.91], [1.863, 0.03, 0.296], [1.611, 7.163, 8.982], [2.19, 5.267, 7.44], [7.978, 5.876, 0.301], [3.737, 4.729, 2.576], [3.865, 2.586, 7.566], [4.053, 7.154, 8.476], [3.594, 6.201, 5.677], [4.527, 4.744, 8.736], [11.172, 0.069, 2.111], [6.405, 8.959, 5.062], [11.355, 2.485, 0.618], [9.628, 0.809, 8.429], [10.562, 5.342, 5.557], [9.321, 2.865, 6.496], [10.331, 11.103, 10.847], [6.522, 3.457, 3.612], [10.926, 9.163, 6.011], [7.275, 0.966, 4.89], [9.791, 8.046, 0.076], [6.903, 4.478, 9.357], [0.57, 8.993, 1.893], [8.33, 10.08, 3.477], [2.29, 0.495, 7.575], [6.011, 4.009, 6.585], [7.668, 7.573, 8.863], [0.964, 9.125, 10.63], [10.636, 5.149, 2.083], [4.025, 10.872, 9.532], [1.151, 7.218, 5.866], [3.779, 8.682, 6.073], [7.371, 9.79, 10.569], [1.42, 6.702, 2.628], [0.843, 2.926, 6.484], [7.078, 8.105, 1.687], [2.918, 10.317, 3.292], [3.316, 6.056, 11.306], [5.048, 2.104, 10.114], [10.509, 6.516, 8.208], [4.307, 0.223, 5.966], [4.184, 7.597, 3.347], [1.203, 0.852, 4.904], [5.647, 9.463, 7.827], [8.571, 7.526, 5.734], [0.373, 6.347, 11.286], [9.371, 2.677, 3.828], [5.784, 7.218, 10.658], [9.444, 3.638, 10.079], [8.228, 10.36, 7.387], [9.782, 7.72, 3.203], [6.164, 6.729, 6.822], [2.209, 9.261, 7.847], [3.915, 1.627, 3.733], [5.937, 3.964, 0.913], [10.121, 0.449, 5.644], [0.549, 3.067, 3.454], [3.218, 2.5, 1.094], [6.068, 1.061, 2.081], [3.064, 3.56, 5.212], [8.099, 1.003, 10.51], [3.733, 8.724, 1.022], [1.813, 3.973, 10.055], [6.835, 1.418, 7.883], [8.525, 2.784, 1.326], [0.328, 1.913, 9.251]], "Ta": [[0.334, 10.442, 0.532], [2.57, 7.473, 7.09]]}}, "structure_relaxed_by_dft": {"cubic_cell_side_angstrom": 11.36, "positions_angstrom": {"Hf": [[5.766, 2.899, 8.448], [7.663, 4.053, 11.193], [5.992, 6.299, 8.833], [2.594, 8.507, 2.558], [8.314, 1.012, 6.659], [7.547, 1.9, 3.135], [3.91, 10.365, 7.487], [10.446, 7.18, 6.3], [4.024, 4.449, 6.639], [10.917, 2.218, 5.163], [10.315, 3.25, 2.115], [7.839, 8.172, 3.559], [2.796, 5.515, 9.422], [7.245, 8.601, 7.077], [7.701, 7.861, 11.14], [11.108, 7.634, 9.794], [2.812, 1.635, 5.871], [8.78, 10.593, 9.359], [5.139, 7.346, 5.057], [4.692, 3.029, 2.34], [10.932, 7.078, 1.646], [10.093, 1.814, 10.398]], "La": [[1.928, 1.071, 2.542], [2.631, 1.638, 9.795], [11.099, 4.042, 8.133], [6.009, 0.315, 11.064], [7.814, 4.746, 5.305], [5.195, 10.944, 3.979], [3.318, 8.694, 10.226], [5.218, 6.324, 1.503], [1.446, 5.159, 4.566], [0.184, 10.852, 7.442], [1.819, 4.57, 0.985], [10.493, 10.087, 3.928]], "O": [[6.609, 6.415, 3.94], [10.235, 9.268, 8.877], [1.838, 0.035, 0.282], [1.601, 7.139, 8.947], [2.193, 5.262, 7.406], [7.981, 5.866, 0.305], [3.686, 4.707, 2.587], [3.879, 2.573, 7.53], [4.044, 7.121, 8.449], [3.595, 6.185, 5.652], [4.522, 4.724, 8.718], [11.115, 0.078, 2.099], [6.403, 8.951, 5.054], [11.338, 2.481, 0.623], [9.592, 0.82, 8.405], [10.513, 5.306, 5.539], [9.298, 2.86, 6.486], [10.296, 11.071, 10.8], [6.494, 3.432, 3.597], [10.914, 9.143, 5.993], [7.244, 0.971, 4.882], [9.765, 8.054, 0.085], [6.892, 4.461, 9.333], [0.559, 8.972, 1.903], [8.285, 10.079, 3.432], [2.308, 0.495, 7.557], [6.025, 4.014, 6.578], [7.667, 7.553, 8.85], [0.97, 9.081, 10.615], [10.626, 5.137, 2.097], [4.016, 10.844, 9.528], [1.144, 7.189, 5.832], [3.788, 8.66, 6.068], [7.355, 9.77, 10.541], [1.413, 6.688, 2.623], [0.86, 2.922, 6.455], [7.044, 8.095, 1.684], [2.898, 10.304, 3.281], [3.291, 6.045, 11.276], [5.046, 2.117, 10.099], [10.48, 6.492, 8.172], [4.31, 0.211, 5.948], [4.168, 7.6, 3.353], [1.181, 0.826, 4.913], [5.639, 9.425, 7.835], [8.542, 7.495, 5.715], [0.344, 6.321, 11.254], [9.331, 2.68, 3.828], [5.768, 7.192, 10.627], [9.43, 3.638, 10.052], [8.215, 10.335, 7.345], [9.756, 7.71, 3.213], [6.149, 6.722, 6.807], [2.199, 9.235, 7.823], [3.88, 1.63, 3.744], [5.913, 3.976, 0.919], [10.076, 0.443, 5.626], [0.553, 3.043, 3.441], [3.21, 2.474, 1.08], [6.025, 1.051, 2.081], [3.072, 3.556, 5.193], [8.086, 1.016, 10.489], [3.719, 8.68, 1.026], [1.803, 3.954, 10.01], [6.803, 1.369, 7.882], [8.494, 2.775, 1.329], [0.326, 1.892, 9.215]], "Ta": [[0.313, 10.404, 0.526], [2.567, 7.445, 7.061]]}}, "run_times": ["melt and quench on the learned potential PET-MAD-S 1.6 (with VASP's single points, to correct its pressure), 6 runs (97 to 103 atoms): 9,185 to 15,429 s each on 4 vCPUs (AMD EPYC).", "r²SCAN+rVV10 relaxation in VASP, 6 runs (97 to 103 atoms): 393 to 2,112 s each on 16 vCPUs (AMD EPYC, Intel Xeon).", "r²SCAN response to a field in VASP, 4 runs (97 to 103 atoms): 3,181 to 3,769 s each on 16 vCPUs (AMD EPYC).", "r²SCAN+rVV10 force constants in VASP, 4 runs (97 to 103 atoms): 990 to 1,818 s each on 16 vCPUs (AMD EPYC, Intel Xeon).", "r²SCAN+rVV10 elastic constants in VASP, 6 runs (97 to 103 atoms): 1,315 to 5,010 s each on 16 vCPUs (AMD EPYC, Intel Xeon).", "HSE06 levels in VASP, 4 runs (97 to 103 atoms): 567 to 866 s each on 16 vCPUs (AMD EPYC).", "r²SCAN optical spectrum in VASP, 4 runs (97 to 103 atoms): 940 to 1,742 s each on 16 vCPUs (AMD EPYC, Intel Xeon)."]}